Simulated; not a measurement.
{"formula": "C11H13NO2", "space_group": "C2", "property": "band gap", "method": {"name": "HSE06, without phonons or spin–orbit coupling, but for the values that name the coupling", "program": "dft", "known_error": "In our tests on crystals of molecules or rare-gas atoms, HSE06's gap was 2 to 4.6 eV narrower than our G₀W₀'s and 3.8 narrower than one measured band gap, though 0.3 above one edge of absorption."}, "notes": ["Coordinates of k are in the reciprocal axes of the conventional cell."], "structure": {"cell": {"a": 14.744, "b": 5.972, "c": 11.757, "beta": 120}, "sites": [["C", "4c", 0.0076, 0, 0.2247], ["C", "4c", 0.0224, 0.8335, 0.3297], ["C", "4c", 0.0371, 0.6488, 0.7014], ["C", "4c", 0.1013, 0.9805, 0.896], ["C", "4c", 0.1074, 0.8784, 0.4642], ["C", "4c", 0.1233, 0.5924, 0.8362], ["C", "4c", 0.1228, 0.739, 0.9422], ["C", "4c", 0.1225, 0.0886, 0.5234], ["C", "4c", 0.1793, 0.7121, 0.5389], ["C", "4c", 0.2033, 0.1217, 0.651], ["C", "4c", 0.2305, 0.4438, 0.2828], ["H", "4c", 0.0248, 0.5343, 0.6227], ["H", "4c", 0.0171, 0.1717, 0.2627], ["H", "4c", 0.0624, 0.682, 0.9638], ["H", "4c", 0.0702, 0.2252, 0.4691], ["H", "4c", 0.0862, 0.0677, 0.0468], ["H", "4c", 0.1183, 0.4163, 0.8577], ["H", "4c", 0.1474, 0.0533, 0.2475], ["H", "4c", 0.1576, 0.0295, 0.8652], ["H", "4c", 0.1658, 0.4613, 0.1829], ["H", "4c", 0.1747, 0.5482, 0.4961], ["H", "4c", 0.199, 0.6109, 0.8401], ["H", "4c", 0.1983, 0.7288, 0.0329], ["H", "4c", 0.2163, 0.2831, 0.6989], ["O", "4c", 0.0847, 0.9613, 0.1874], ["O", "4c", 0.1137, 0.1344, 0.9941], ["N", "4c", 0.2423, 0.2429, 0.3386]], "relaxed_in": "r²SCAN+rVV10", "starting_structure": "a measured one from the Crystallography Open Database"}, "values": {"band_gap_eV": 4.11, "gap_type": "indirect", "valence_top_at": "zone-boundary point k = (1, 0, −0.5)", "conduction_bottom_at": "Γ", "least_direct_gap_eV": 4.27, "least_direct_gap_at": "zone-boundary point k = (0, 0, 0.5)", "band_gap_with_spin_orbit_eV": 4.11}, "ground_state": {"method": "r²SCAN+rVV10", "program": "dft", "energy_above_hull_meV_per_atom": 185, "band_gap_eV": 3.23, "magnetic_order": "none"}, "notes_on_the_results": {"notes": ["Spin–orbit coupling doesn't change the gap in r²SCAN on this structure, and so is taken not to change HSE06's.", "The remaining notes are on the crystal's structure and ground state.", "Its volume ends 8% smaller than in the measured structure from which it began. The calculation leaves out thermal and zero-point expansion."]}, "run_times": {"this_property": ["HSE06 single point with band energies (54 atoms, 15 k-points, bands at 6 k-points): 34 s on 16 vCPUs (AMD EPYC).", "r²SCAN single point, 2 runs (54 atoms): 9 s (24 k-points) and 22 s (100 k-points) on 16 vCPUs (AMD EPYC).", "r²SCAN single point with band energies, 2 runs (54 atoms, 24 k-points): 16 s (bands at 35 k-points) and 28 s (bands at 65 k-points) on 16 vCPUs (AMD EPYC).", "r²SCAN+SOC single point with band energies (54 atoms, 24 k-points, with a search for the band edges over many further k-points): 69 s on 16 vCPUs (AMD EPYC).", "Together these used 47 vCPU-minutes.", "Of these, the runs added for a study of the band edges with spin–orbit coupling (methods run: r²SCAN, r²SCAN+SOC) used 38 vCPU-minutes.", "A calculation may also rest on runs that weren't added for it."]}}